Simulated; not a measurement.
{"formula": "Rb2CuAuS2", "space_group": "C2/m", "property": "Mössbauer parameters", "of": {"nucleus": "197Au"}, "method": {"name": "r²SCAN+rVV10", "program": "dft", "known_error": "Those of linear gold(I) were 11 to 38% too small, and those of square-planar gold(III) up to 1.9 mm/s off, most of all where the measured one is near zero."}, "notes": ["Spin–orbit coupling is left out, which can move the gradients at and beside Au. In our tests it moved some heavy elements' by next to nothing, and Bi's in Bi₂Se₃ by over half.", "The line was fitted to shifts from −1.47 to +2.45 mm/s, so one outside that range may be further off.", "The remaining notes are on the crystal's structure and ground state.", "r²SCAN+rVV10 puts Cu's and Ag's filled d levels too high, so such a compound's gap is typically 0.6 to 1.1 eV too narrow, and can close."], "structure": {"cell": {"a": 14.646, "b": 4.841, "c": 5.187, "beta": 91.23}, "sites": [["Rb", "4i", 0.3496, 0, 0.2602], ["Cu", "2a", 0, 0, 0], ["Au", "2c", 0, 0, 0.5], ["S", "4i", 0.1251, 0, 0.226]], "relaxed_in": "r²SCAN+rVV10", "starting_structure": "a calculated one from the Open Quantum Materials Database"}, "values": {"sites": {"Au": {"isomer_shift_mm_per_s": null, "quadrupole_splitting_mm_per_s": -5.39, "Vzz_1e21_V_per_m2": -50.0, "asymmetry": 0.32, "Vzz_axis": "towards a neighbouring S"}}}, "ground_state": {"method": "r²SCAN+rVV10", "program": "dft", "energy_above_hull_meV_per_atom": 15, "magnetic_order": "none"}, "notes_on_the_results": {"notes": ["The parameters are for atoms at rest. Velocities are for the γ ray of 77.3 keV. The splitting has the sign of eQVzz, for the ground level's tabulated quadrupole moment Q of +547 mb (Stone, IAEA, INDC(NDS)-0833, 2021).", "At Au the isomer shift comes out as +3.08 mm/s.", "By Löwdin's projections in the DFT code, Au's d orbitals hold 9.70 electrons, and dxy + dx²−y² − (dxz + dyz)/2 − dz² is +0.23, with z along the axis of Vzz. These counts move charge from anions to cations, so they compare only between sites with like neighbours, and to about 0.03 electron. A positive imbalance makes Vzz more positive, but uneven p orbitals, which aren't counted, often outweigh it.", "The isomer shift is against a source in Pt, from the density at the nucleus by a straight line that is fitted to the measured shifts of 12 sites. It misses those by nearly a fifth of their range, so the shift isn't given as a value."]}, "run_times": {"this_property": ["r²SCAN+rVV10 single point with electric field gradients (6 atoms, 216 k-points): 25 s on 4 vCPUs (Intel Xeon).", "r²SCAN+rVV10 single point (6 atoms, 216 k-points): 21 s on 4 vCPUs (AMD EPYC).", "Together these used 3.1 vCPU-minutes."]}}